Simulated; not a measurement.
{"series": "Wurtzites with 9 Be on cation sites and 3 anion vacancies, in a cell of 48 formula units, stress-free", "what_changes": "the host", "about": "These values are gathered from the members' own records, and the series may have further members that aren't given here. A pair of members is compared in the methods that have both. The methods disagree on it if two put it in opposite orders, each by more than any stated margin, and it's otherwise too close to tell if one is within that margin. Signs are counted likewise. A percentage is null where the mean size is within the margin. Agreement between methods doesn't show that they're right.", "quantities": [{"quantity": "the rock salt phase's energy over the wurtzite phase's, in meV per formula unit", "methods_and_checks": ["DFT, from structures that the learned potential PET-MAD proposed. Each semilocal functional has its own relaxations, and any other method is a single point on those of r²SCAN+rVV10. Rock salt's cations are always quasi-random. The nearest checks against measurements follow, for r²SCAN+rVV10. The dopant's share past which rock salt is lower than wurtzite, against where it first appears in films: 33% off on 4 values (mark 25%). This missed our marks. It's 49% against 35 to 40% in AlScN, 37% against 58% in ZnMgO, and 19% against 30% in AlCrN."], "members": [{"member": "AlN", "r²SCAN+rVV10": 300.8, "r²SCAN": 336.7, "PBEsol": 219.5, "LDA": 208.0, "HSE06": 299.2}, {"member": "GaN", "note": "No value, as the rock salt phase distorted past our own limit of 0.40 Å rms."}, {"member": "Al0.75Sc0.25N", "r²SCAN+rVV10": 115.9, "r²SCAN": 150.7, "PBEsol": 48.7, "LDA": 31.3, "HSE06": 123.1}, {"member": "Al0.67Sc0.33N", "r²SCAN+rVV10": 75.1, "r²SCAN": 109.5, "PBEsol": 18.1, "LDA": 0.2, "HSE06": 86.1}], "agreement": {"margin": 2.0, "all methods": {"on_each_member's_sign": {"agree": 2, "disagree": 0, "too_close_to_tell": 1}, "on_each_pair's_order": {"agree": 3, "disagree": 0}}, "r²SCAN against r²SCAN+rVV10": {"on_each_member's_sign": {"agree": 3, "disagree": 0}, "on_each_pair's_order": {"agree": 3, "disagree": 0}, "mean_difference": 35.0, "mean_absolute_difference_as_percent_of_the_mean_size": 21.4, "mean_absolute_difference_in_changes_between_members_as_percent_of_their_mean_size": 0.7}, "PBEsol against r²SCAN+rVV10": {"on_each_member's_sign": {"agree": 3, "disagree": 0}, "on_each_pair's_order": {"agree": 3, "disagree": 0}, "mean_difference": -68.5, "mean_absolute_difference_as_percent_of_the_mean_size": 41.8, "mean_absolute_difference_in_changes_between_members_as_percent_of_their_mean_size": 10.8}, "LDA against r²SCAN+rVV10": {"on_each_member's_sign": {"agree": 2, "disagree": 0, "too_close_to_tell": 1}, "on_each_pair's_order": {"agree": 3, "disagree": 0}, "mean_difference": -84.1, "mean_absolute_difference_as_percent_of_the_mean_size": 51.3, "mean_absolute_difference_in_changes_between_members_as_percent_of_their_mean_size": 7.9}, "HSE06 against r²SCAN+rVV10": {"on_each_member's_sign": {"agree": 3, "disagree": 0}, "on_each_pair's_order": {"agree": 3, "disagree": 0}, "mean_difference": 5.53, "mean_absolute_difference_as_percent_of_the_mean_size": 4.0, "mean_absolute_difference_in_changes_between_members_as_percent_of_their_mean_size": 5.6}}}, {"quantity": "the wurtzite phase's gap, in eV", "methods_and_checks": ["DFT, from structures that the learned potential PET-MAD proposed. Each semilocal functional has its own relaxations, and any other method is a single point on those of r²SCAN+rVV10. The gap counts a defect's level. The nearest checks against measurements follow. The HSE06 gap, against AlScN, AlBN, AlYN and ZnMgO films: 12% off on 13 values (mark 10%); the changes are 39% off; 7 of 8 go the right way. This missed our marks."], "members": [{"member": "AlN", "r²SCAN+rVV10": 2.47, "r²SCAN": 2.59, "PBEsol": 2.11, "LDA": 2.13, "HSE06": 3.33}, {"member": "GaN", "r²SCAN+rVV10": 1.47, "r²SCAN": 1.57, "PBEsol": 1.23, "LDA": 1.24, "HSE06": 2.33}, {"member": "Al0.75Sc0.25N", "r²SCAN+rVV10": 2.33, "r²SCAN": 2.43, "PBEsol": 2.0, "LDA": 1.98, "HSE06": 3.13}, {"member": "Al0.67Sc0.33N", "r²SCAN+rVV10": 2.23, "r²SCAN": 2.34, "PBEsol": 1.88, "LDA": 1.83, "HSE06": 3.02}], "agreement": {"margin": 0.03, "all methods": {"on_each_member's_sign": {"agree": 4, "disagree": 0}, "on_each_pair's_order": {"agree": 6, "disagree": 0}}, "r²SCAN against r²SCAN+rVV10": {"on_each_member's_sign": {"agree": 4, "disagree": 0}, "on_each_pair's_order": {"agree": 6, "disagree": 0}, "mean_difference": 0.107, "mean_absolute_difference_as_percent_of_the_mean_size": 5.1, "mean_absolute_difference_in_changes_between_members_as_percent_of_their_mean_size": 2.3}, "PBEsol against r²SCAN+rVV10": {"on_each_member's_sign": {"agree": 4, "disagree": 0}, "on_each_pair's_order": {"agree": 6, "disagree": 0}, "mean_difference": -0.32, "mean_absolute_difference_as_percent_of_the_mean_size": 15.1, "mean_absolute_difference_in_changes_between_members_as_percent_of_their_mean_size": 12.3}, "LDA against r²SCAN+rVV10": {"on_each_member's_sign": {"agree": 4, "disagree": 0}, "on_each_pair's_order": {"agree": 6, "disagree": 0}, "mean_difference": -0.33, "mean_absolute_difference_as_percent_of_the_mean_size": 15.5, "mean_absolute_difference_in_changes_between_members_as_percent_of_their_mean_size": 16.8}, "HSE06 against r²SCAN+rVV10": {"on_each_member's_sign": {"agree": 4, "disagree": 0}, "on_each_pair's_order": {"agree": 6, "disagree": 0}, "mean_difference": 0.827, "mean_absolute_difference_as_percent_of_the_mean_size": 38.9, "mean_absolute_difference_in_changes_between_members_as_percent_of_their_mean_size": 8.7}}}, {"quantity": "the barrier to uniform reversal by the layered hexagonal structure, in meV per formula unit", "methods_and_checks": ["DFT, from structures that the learned potential PET-MAD proposed. Each semilocal functional has its own relaxations, and any other method is a single point on those of r²SCAN+rVV10. A barrier is its top over the starting state, so it leaves out the larger climb from any lower structure on the way. Barriers have no measured values. The nearest checks against measurements follow, for r²SCAN+rVV10. The steepest slope of a uniform reversal's energy against its polarisation, in stress-free cells, against alloy films' coercive fields: 4.0 times as large on 9 values (mark 50%). This missed our marks. In clamped AlScN it's 6 times. Films switch by nuclei and moving walls. That slope's relative changes, against those of coercive fields: the changes are 39% off; 12 of 14 go the right way. This met our marks."], "members": [{"member": "AlN", "note": "No value, as the reversed state had 1 of its 24 columns turn back."}, {"member": "GaN", "r²SCAN+rVV10": 406.8, "r²SCAN": 414.5, "PBEsol": 386.6, "LDA": 400.1, "HSE06": 414.0}, {"member": "Al0.75Sc0.25N", "r²SCAN+rVV10": 90.9, "r²SCAN": 100.9, "PBEsol": 62.1, "LDA": 56.2, "HSE06": 95.5}, {"member": "Al0.67Sc0.33N", "note": "No value, as the reversed state had 1 of its 24 columns turn back."}], "agreement": {"margin": 2.0, "all methods": {"on_each_member's_sign": {"agree": 2, "disagree": 0}, "on_each_pair's_order": {"agree": 1, "disagree": 0}}, "r²SCAN against r²SCAN+rVV10": {"on_each_member's_sign": {"agree": 2, "disagree": 0}, "on_each_pair's_order": {"agree": 1, "disagree": 0}, "mean_difference": 8.85, "mean_absolute_difference_as_percent_of_the_mean_size": 3.6, "mean_absolute_difference_in_changes_between_members_as_percent_of_their_mean_size": 0.7}, "PBEsol against r²SCAN+rVV10": {"on_each_member's_sign": {"agree": 2, "disagree": 0}, "on_each_pair's_order": {"agree": 1, "disagree": 0}, "mean_difference": -24.5, "mean_absolute_difference_as_percent_of_the_mean_size": 9.8, "mean_absolute_difference_in_changes_between_members_as_percent_of_their_mean_size": 2.7}, "LDA against r²SCAN+rVV10": {"on_each_member's_sign": {"agree": 2, "disagree": 0}, "on_each_pair's_order": {"agree": 1, "disagree": 0}, "mean_difference": -20.7, "mean_absolute_difference_as_percent_of_the_mean_size": 8.3, "mean_absolute_difference_in_changes_between_members_as_percent_of_their_mean_size": 8.9}, "HSE06 against r²SCAN+rVV10": {"on_each_member's_sign": {"agree": 2, "disagree": 0}, "on_each_pair's_order": {"agree": 1, "disagree": 0}, "mean_difference": 5.9, "mean_absolute_difference_as_percent_of_the_mean_size": 2.4, "mean_absolute_difference_in_changes_between_members_as_percent_of_their_mean_size": 0.8}}}, {"quantity": "the barrier on the lowest free path found, in meV per formula unit", "methods_and_checks": ["DFT, from structures that the learned potential PET-MAD proposed. Each semilocal functional has its own relaxations, and any other method is a single point on those of r²SCAN+rVV10. A barrier is its top over the starting state, so it leaves out the larger climb from any lower structure on the way. On a free path the rows of atoms needn't reverse in step, so its barrier depends on the cell's size. The main method is r²SCAN+rVV10. The other methods have only the saddle that is highest in the main one. Barriers have no measured values. The nearest checks against measurements follow, for r²SCAN+rVV10. The steepest slope of a uniform reversal's energy against its polarisation, in stress-free cells, against alloy films' coercive fields: 4.0 times as large on 9 values (mark 50%). This missed our marks. In clamped AlScN it's 6 times. Films switch by nuclei and moving walls. That slope's relative changes, against those of coercive fields: the changes are 39% off; 12 of 14 go the right way. This met our marks."], "members": [{"member": "AlN", "note": "No value, for a reason that its own record gives."}, {"member": "GaN", "r²SCAN+rVV10": 100.3, "r²SCAN": 95.7, "PBEsol": 95.8, "LDA": 102.0, "HSE06": 93.8}, {"member": "Al0.75Sc0.25N", "r²SCAN+rVV10": 36.9, "r²SCAN": 35.6, "PBEsol": 36.0, "LDA": 32.1, "HSE06": 37.7}, {"member": "Al0.67Sc0.33N", "note": "No value, for a reason that its own record gives."}], "agreement": {"margin": 2.0, "all methods": {"on_each_member's_sign": {"agree": 2, "disagree": 0}, "on_each_pair's_order": {"agree": 1, "disagree": 0}}, "r²SCAN against r²SCAN+rVV10": {"on_each_member's_sign": {"agree": 2, "disagree": 0}, "on_each_pair's_order": {"agree": 1, "disagree": 0}, "mean_difference": -2.95, "mean_absolute_difference_as_percent_of_the_mean_size": 4.3, "mean_absolute_difference_in_changes_between_members_as_percent_of_their_mean_size": 5.2}, "PBEsol against r²SCAN+rVV10": {"on_each_member's_sign": {"agree": 2, "disagree": 0}, "on_each_pair's_order": {"agree": 1, "disagree": 0}, "mean_difference": -2.7, "mean_absolute_difference_as_percent_of_the_mean_size": 3.9, "mean_absolute_difference_in_changes_between_members_as_percent_of_their_mean_size": 5.7}, "LDA against r²SCAN+rVV10": {"on_each_member's_sign": {"agree": 2, "disagree": 0}, "on_each_pair's_order": {"agree": 1, "disagree": 0}, "mean_difference": -1.55, "mean_absolute_difference_as_percent_of_the_mean_size": 4.7, "mean_absolute_difference_in_changes_between_members_as_percent_of_their_mean_size": 10.3}, "HSE06 against r²SCAN+rVV10": {"on_each_member's_sign": {"agree": 2, "disagree": 0}, "on_each_pair's_order": {"agree": 1, "disagree": 0}, "mean_difference": -2.85, "mean_absolute_difference_as_percent_of_the_mean_size": 5.3, "mean_absolute_difference_in_changes_between_members_as_percent_of_their_mean_size": 11.5}}}, {"quantity": "the polarisation that reverses by the layered hexagonal structure, in μC/cm²", "methods_and_checks": ["DFT, from structures that the learned potential PET-MAD proposed. Each semilocal functional has its own relaxations, and any other method is a single point on those of r²SCAN+rVV10. The nearest checks against measurements follow, for r²SCAN+rVV10. The polarisation, against the remanent one of AlScN, AlBN, AlYN, AlGdN, GaScN and ZnMgO films: 7% off on 15 values (mark 10%); the changes are 37% off; 6 of 6 go the right way. This met our marks."], "members": [{"member": "AlN", "note": "No value, as the reversed state had 1 of its 24 columns turn back."}, {"member": "GaN", "r²SCAN+rVV10": 125.6, "r²SCAN": 124.9, "PBEsol": 125.4, "LDA": 128.0}, {"member": "Al0.75Sc0.25N", "r²SCAN+rVV10": 91.0, "r²SCAN": 91.9, "PBEsol": 88.6, "LDA": 88.3}, {"member": "Al0.67Sc0.33N", "note": "No value, as the reversed state had 1 of its 24 columns turn back."}], "agreement": {"margin": 0.3, "all methods": {"on_each_member's_sign": {"agree": 2, "disagree": 0}, "on_each_pair's_order": {"agree": 1, "disagree": 0}}, "r²SCAN against r²SCAN+rVV10": {"on_each_member's_sign": {"agree": 2, "disagree": 0}, "on_each_pair's_order": {"agree": 1, "disagree": 0}, "mean_difference": 0.1, "mean_absolute_difference_as_percent_of_the_mean_size": 0.7, "mean_absolute_difference_in_changes_between_members_as_percent_of_their_mean_size": 4.6}, "PBEsol against r²SCAN+rVV10": {"on_each_member's_sign": {"agree": 2, "disagree": 0}, "on_each_pair's_order": {"agree": 1, "disagree": 0}, "mean_difference": -1.3, "mean_absolute_difference_as_percent_of_the_mean_size": 1.2, "mean_absolute_difference_in_changes_between_members_as_percent_of_their_mean_size": 6.4}, "LDA against r²SCAN+rVV10": {"on_each_member's_sign": {"agree": 2, "disagree": 0}, "on_each_pair's_order": {"agree": 1, "disagree": 0}, "mean_difference": -0.15, "mean_absolute_difference_as_percent_of_the_mean_size": 2.4, "mean_absolute_difference_in_changes_between_members_as_percent_of_their_mean_size": 14.7}}}]}